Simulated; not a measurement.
{"formula": "AgCuBr2", "space_group": "Cm", "property": "one free layer's structure and bands, and the energy to peel it off the crystal", "method": {"name": "r²SCAN+rVV10, with HSE06 for the gap that is marked so", "program": "dft", "known_error": "In our tests its exfoliation energies lay within the wide scatter of measurements for three crystals and 35% under the one measurement for a fourth, the gaps of 11 monolayers were on average a fifth narrower than tunnelling spectra give on a substrate (which itself narrows them), and the ionisation energies of three dichalcogenides were within 0.15 eV of the usual values on a substrate, so that with the narrow gaps their affinities came out 0.4 to 0.6 eV too large, while wide-gap BN's ionisation energy was 1.5 eV too small. Those tests were all without HSE06."}, "notes": ["The layer is polar, so its ionisation energies and affinities are for its lower face and then its upper one, by the heights in its structure.", "The layer's values leave out spin–orbit coupling.", "The shortest contact between the crystal's layers is Br–Br.", "The layer was relaxed with about 14 Å of vacuum between its images, keeping its symmetry, and wasn't tested for distortions or unstable vibrations. Its cell is converged to about 0.3% by its stress, with any steps made between relaxations in fixed cells.", "The space group and the ground state are the bulk crystal's, as are the sizes of the errors in the later notes, though their warnings about the method hold for the layer too.", "The remaining notes are on the crystal's structure and ground state.", "r²SCAN binds monovalent Cu in halides too weakly against divalent Cu and the metal, by 0.3 to 0.5 eV for each Cu atom in our tests against measurement. So it makes the real CuCl, CuBr and CuI unstable, and halides with less Cu too stable.", "r²SCAN+rVV10 puts Cu's and Ag's filled d levels too high, so such a compound's gap is typically 1 to 2 eV too narrow, and can close."], "caution": "Some of these results are doubtful; see the notes after them.", "structure": {"free_layer": {"layer_group_in_its_standard_setting": "pm11", "cell": {"a": 3.815, "b": 3.913, "gamma": 90.0}, "columns": ["element", "x", "y", "height_Å"], "atoms": [["Ag", 0.0, 0.1775, 0.43], ["Cu", 0.5, 0.655, -0.409], ["Br", 0.0, 0.5544, -1.831], ["Br", 0.5, 0.8219, 1.831]], "relaxed_in": "r²SCAN+rVV10"}, "bulk_crystal": {"cell": {"a": 13.849, "b": 3.803, "c": 3.912, "beta": 97.38}, "sites": [["Ag", "2a", 0, 0, 0], ["Cu", "2a", 0.4373, 0, 0.4471], ["Br", "2a", 0.6007, 0, 0.6831], ["Br", "2a", 0.834, 0, 0.2951]], "relaxed_in": "r²SCAN+rVV10", "starting_structure": "a calculated one from the Alexandria database"}}, "values": {"exfoliation_energy_meV_per_Å2": 11.6, "exfoliation_energy_meV_per_atom": 43, "exfoliation_energy_from_a_better_stacking_meV_per_Å2": 16.8, "layer_band_gap_eV": 1.88, "layer_gap_is_direct": true, "layer_valence_top_at": "Γ", "layer_conduction_bottom_at": "Γ", "layer_band_gap_hse06_eV": 2.9, "layer_ionisation_energy_eV": [5.75, 5.73], "layer_electron_affinity_eV": [3.87, 3.84], "layer_step_in_vacuum_level_eV": 0.03, "layer_magnetic_order": "none", "layer_thickness_between_outermost_nuclei_Å": 3.66, "layer_strain_when_freed_percent": {"least": 0.0, "greatest": 0.3}, "layer_spacing_in_the_crystal_Å": 6.87, "shortest_contact_between_layers_Å": 3.74}, "ground_state": {"method": "r²SCAN+rVV10", "program": "dft", "energy_above_hull_meV_per_atom": 76, "magnetic_order": "none"}, "notes_on_the_results": {"notes": ["By an estimate from runs of rigid layers, the crystal would gain 5.1 meV/Å² by sliding its layers to another stacking.", "Where the edges lie is less sure than the gap, since other valleys may come close.", "In HSE06, by the DFT code, at the same positions and without spin–orbit coupling or a dipole correction, the layer's gap is 2.90 eV, direct or nearly so. The crystal's gap in HSE06 is 2.40 eV."]}, "run_times": {"this_property": ["r²SCAN+rVV10 single point, 25 runs (4 atoms): from 10 s (36 k-points, cell with vacuum) to 18 s (144 k-points) on 4 vCPUs (Intel Xeon), summing to 6.0 min.", "r²SCAN+rVV10 relaxation in a fixed cell, 4 runs (4 atoms, 36 k-points, cell with vacuum, 4 steps): 12 to 21 s each on 4 vCPUs (Intel Xeon), summing to 59 s.", "r²SCAN+rVV10 single point with band energies, 2 runs (4 atoms, 36 k-points, cell with vacuum): 10 s (bands at 6 k-points) and 18 s (bands at 79 k-points) on 4 vCPUs (Intel Xeon).", "HSE06 single point with band energies, 2 runs (4 atoms): 10 s (36 k-points, bands at 2 k-points) and 15 s (147 k-points, bands at 1 k-point) on 16 vCPUs.", "Together these used 37 vCPU-minutes."]}}